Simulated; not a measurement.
{"material": "amorphous SiO₂/largely crystalline HfO₂ with an oxide layer of 75% La and 25% Ga", "family": "dipole layers between amorphous silica and largely crystalline hafnia", "design": {"dopant": "La", "codopant": "Ga", "share": 25}, "added_cations_1e14_per_cm2": {"Ga": 1.81, "La": 5.44}, "method": "Learned potentials made this structure. NEP89 quenched the two films, and PET-MAD relaxed them, and then, with every mass set to 25 u, melted the middle of the stack at 5000 K, held it at 3200 K for 4.5 ps, cooled it to 1400 K in 9 ps and then to 100 K, and relaxed it. r²SCAN at 500 eV (PAW, Γ point, dipole correction) then relaxed it for up to 12 steps, towards 0.12 eV/Å. Atoms tagged 0 stayed where the potentials put them, and those tagged 2 moved as one body. The undoped stacks' and crystalline oxides' values were calculated beforehand in the DFT code, with the same PAW files. A threshold shift is the vacuum step of a blank, which is the same stack with a layer of HfO₂, less this stack's.", "check_against_measurements": "This method missed its check: for six elements, differences between mean shifts were 0.32 V off, where 0.25 was allowed and predicting no change gives 0.44. That supports a large change's direction, and not its size. The other quantities are unchecked. No measured shift was compared for Ga.", "limits": "There is no silicon channel, gate metal or fixed charge, and the layer was put at the interface by hand. The potentials have no explicit long-range electrostatics. PET-MAD's energies favour large dipoles more than r²SCAN's do, so it probably exaggerates differences between layers. The slab's free faces can set its gap. The melt's height is fixed by an assumed volume for each oxide, which the added thickness mostly repeats.", "note": "This is one small glass. Its step scatters from glass to glass by 0.6 to 1.2 V, depending on the layer, so only the mean of many is a prediction. A state's shares are as the DFT code divides it among the atoms, and another division would give other shares.", "zero_of_the_shifts": "The blank only adds HfO₂ to HfO₂, which should shift nothing, yet its vacuum step lies 0.26 ± 0.05 V from that of the stack with no layer, for an unknown cause. So the zero of these shifts is unsure by about that much, and those from the blank were mostly more negative than the measured ones.", "threshold_shift_of_all_cells_V": {"mean": -0.557, "standard_error": 0.062, "cells": 128, "mean_from_the_stack_with_no_layer": -0.292}, "r2SCAN": {"vacuum_step_hafnia_less_silica_eV": -0.793, "slab_gap_eV": 4.26, "highest_filled_state_shares": {"O": 0.95, "Si": 0.0, "Hf": 0.03, "La": 0.02, "Ga": 0.0}, "lowest_empty_state_shares": {"O": 0.51, "Si": 0.01, "Hf": 0.23, "La": 0.12, "Ga": 0.13}, "threshold_shift_V": -1.134, "largest_force_left_eV_per_angstrom": 0.108, "dopants": {"Ga": {"effective_coordination_number": 4.73, "oxygen_bond_angstrom": 1.93, "share_of_its_oxygens_on_Si": 0.0, "share_of_its_oxygens_on_Hf": 1.0}, "La": {"effective_coordination_number": 5.17, "oxygen_bond_angstrom": 2.43, "share_of_its_oxygens_on_Si": 0.41, "share_of_its_oxygens_on_Hf": 0.59}}, "Si_O_Si_bridges": 44, "oxygens_on_one_Si": 8, "O_O_bonds": 0}, "structure_from_the_learned_potentials": {"cell_angstrom": [10.5, 10.5, 29.0], "elements": "O O O O Si O O Si Si Si O O Si O O O O Si Si O O O O O Si Si O Si O O O O O Si Si Si O Si Si Si Si O O O O O O Si O O O O O O O O O O Si Si Si O O Si O O Si O O O Si O O O O O Hf O O Hf O O O O Hf O O O O O O O Hf O Hf O Hf O O Hf O O Hf Hf Hf Hf O Hf Hf O O Hf O O Hf O O O O O O Hf Hf O Hf O O O O O Hf Hf Hf O O Hf O Hf O O Hf O O O La O O O O La La O O O O Ga La O La O Ga La O O", "tags": "10110100000110001001000101100101011111111000110110010101111011101001000121111222212212211111221112221112111221121212212121112112121222221221122211111111111111111111", "positions_angstrom": [[1.161, 8.209, 9.846], [8.428, 9.501, 7.316], [1.375, 2.644, 9.393], [2.572, 1.973, 11.787], [6.46, 1.243, 5.84], [7.442, 6.036, 10.517], [7.334, 5.438, 5.557], [0.918, 10.482, 6.354], [5.293, 10.36, 8.084], [8.407, 6.592, 6.015], [3.147, 2.494, 5.923], [0.62, 6.937, 12.902], [8.378, 7.366, 10.432], [2.041, 4.934, 5.893], [6.105, 4.55, 7.806], [6.341, 0.931, 7.432], [5.054, 10.219, 9.697], [0.314, 2.493, 8.167], [7.405, 8.448, 8.012], [9.766, 10.206, 9.559], [0.814, 1.424, 7.076], [8.409, 8.034, 5.185], [5.873, 8.886, 7.623], [4.53, 5.138, 10.055], [0.693, 5.272, 6.761], [4.926, 9.23, 11.023], [5.296, 1.625, 11.853], [3.574, 0.929, 5.968], [9.287, 2.164, 8.56], [5.435, 2.75, 9.539], [3.861, 0.274, 7.444], [2.097, 9.152, 14.149], [2.281, 0.068, 5.456], [0.778, 9.631, 9.17], [3.969, 1.938, 12.737], [1.514, 5.794, 12.195], [3.111, 6.186, 12.18], [0.676, 6.678, 9.458], [9.172, 1.211, 9.938], [7.073, 5.222, 11.851], [3.554, 9.648, 13.668], [7.872, 6.982, 7.507], [10.147, 10.115, 5.405], [5.003, 0.852, 5.17], [6.202, 9.23, 11.959], [9.591, 6.826, 9.509], [0.218, 3.897, 7.426], [6.345, 2.324, 10.825], [8.419, 7.53, 15.784], [9.927, 5.966, 5.99], [1.153, 6.205, 7.988], [5.612, 5.886, 12.308], [7.592, 0.254, 5.179], [3.646, 9.597, 12.013], [3.555, 4.084, 7.934], [7.649, 1.372, 10.47], [4.588, 7.692, 10.528], [6.942, 3.654, 11.523], [1.454, 1.633, 10.657], [6.264, 4.364, 6.175], [4.412, 6.248, 11.225], [8.791, 8.036, 11.82], [1.192, 5.663, 10.588], [4.898, 4.13, 8.847], [10.336, 1.581, 11.115], [6.743, 2.852, 5.725], [3.355, 4.049, 6.308], [1.221, 4.454, 13.021], [0.94, 9.397, 7.558], [4.732, 4.597, 5.619], [8.635, 9.6, 5.707], [7.534, 8.472, 9.596], [4.6, 9.462, 22.015], [3.862, 4.79, 15.899], [1.321, 5.746, 15.602], [3.27, 2.562, 17.888], [5.646, 4.202, 14.957], [7.368, 0.716, 23.774], [2.07, 9.46, 21.809], [0.828, 2.463, 23.397], [7.368, 7.718, 23.786], [6.749, 8.845, 17.408], [7.368, 4.211, 23.781], [4.925, 4.216, 23.823], [8.525, 2.458, 15.878], [4.925, 7.71, 23.826], [4.604, 2.465, 22.01], [8.616, 7.79, 20.266], [8.54, 0.724, 20.168], [8.331, 6.318, 18.29], [3.013, 4.226, 20.04], [9.137, 9.351, 18.282], [6.073, 2.463, 23.403], [9.847, 9.462, 22.018], [4.418, 4.313, 17.926], [5.68, 3.173, 16.687], [7.027, 2.357, 19.728], [4.926, 0.715, 23.826], [7.319, 5.971, 21.826], [6.072, 9.462, 23.407], [1.099, 8.035, 18.986], [3.314, 7.704, 20.229], [8.475, 9.624, 16.226], [0.823, 5.963, 23.399], [9.851, 0.894, 18.59], [2.575, 9.437, 19.437], [3.428, 0.733, 20.171], [3.485, 7.713, 22.294], [6.068, 5.964, 23.407], [8.329, 4.221, 20.132], [8.329, 2.41, 18.155], [8.732, 7.714, 22.308], [5.808, 5.92, 17.938], [7.318, 9.464, 21.822], [2.115, 6.171, 19.672], [4.602, 5.965, 22.007], [10.18, 4.217, 23.828], [6.085, 7.782, 19.905], [2.122, 7.716, 23.773], [0.217, 5.728, 19.125], [9.848, 5.966, 22.014], [6.846, 5.976, 19.716], [7.242, 9.294, 19.517], [10.232, 2.985, 14.981], [3.488, 4.214, 22.291], [1.155, 0.441, 19.192], [7.345, 3.268, 14.523], [2.075, 2.465, 21.809], [5.804, 3.951, 19.537], [2.122, 4.21, 23.766], [2.25, 2.301, 19.573], [3.49, 0.713, 22.292], [8.736, 4.215, 22.306], [10.181, 0.714, 23.826], [9.851, 2.467, 22.014], [0.827, 9.46, 23.398], [9.752, 0.743, 16.599], [8.738, 0.714, 22.303], [2.121, 0.711, 23.762], [3.091, 5.92, 18.011], [9.468, 4.321, 18.472], [2.072, 5.969, 21.813], [10.179, 7.711, 23.83], [7.324, 2.469, 21.82], [3.093, 7.119, 15.979], [3.468, 9.384, 17.691], [4.664, 8.86, 14.555], [4.195, 3.296, 13.604], [8.846, 4.378, 16.614], [1.996, 3.569, 15.009], [6.992, 7.986, 13.612], [3.708, 0.813, 13.915], [6.172, 0.624, 19.101], [1.751, 0.162, 9.992], [7.214, 0.649, 15.943], [9.824, 7.531, 18.913], [5.096, 0.432, 16.962], [8.018, 5.654, 13.046], [0.131, 9.148, 12.803], [0.358, 2.833, 18.826], [7.008, 6.881, 16.836], [9.724, 5.438, 14.604], [6.157, 6.144, 15.264], [8.993, 9.493, 14.272]]}, "structure_after_r2SCAN": {"cell_angstrom": [10.5, 10.5, 29.0], "elements": "O O O O Si O O Si Si Si O O Si O O O O Si Si O O O O O Si Si O Si O O O O O Si Si Si O Si Si Si Si O O O O O O Si O O O O O O O O O O Si Si Si O O Si O O Si O O O Si O O O O O Hf O O Hf O O O O Hf O O O O O O O Hf O Hf O Hf O O Hf O O Hf Hf Hf Hf O Hf Hf O O Hf O O Hf O O O O O O Hf Hf O Hf O O O O O Hf Hf Hf O O Hf O Hf O O Hf O O O La O O O O La La O O O O Ga La O La O Ga La O O", "tags": "10110100000110001001000101100101011111111000110110010101111011101001000121111222212212211111221112221112111221121212212121112112121222221221122211111111111111111111", "positions_angstrom": [[1.09, 8.19, 9.855], [8.428, 9.501, 7.316], [1.378, 2.628, 9.387], [2.561, 1.917, 11.764], [6.46, 1.243, 5.84], [7.373, 6.03, 10.432], [7.334, 5.438, 5.557], [0.918, 10.482, 6.354], [5.293, 10.36, 8.084], [8.407, 6.592, 6.015], [3.147, 2.494, 5.923], [0.683, 6.906, 12.877], [8.387, 7.301, 10.376], [2.041, 4.934, 5.893], [6.105, 4.55, 7.806], [6.341, 0.931, 7.432], [5.049, 10.21, 9.689], [0.314, 2.493, 8.167], [7.405, 8.448, 8.012], [9.748, 10.195, 9.538], [0.814, 1.424, 7.076], [8.409, 8.034, 5.185], [5.873, 8.886, 7.623], [4.518, 5.12, 10.052], [0.693, 5.272, 6.761], [4.943, 9.208, 11.002], [5.288, 1.582, 11.81], [3.574, 0.929, 5.968], [9.287, 2.164, 8.56], [5.4, 2.719, 9.499], [3.861, 0.274, 7.444], [2.135, 9.113, 14.117], [2.281, 0.068, 5.456], [0.751, 9.615, 9.163], [3.964, 1.912, 12.684], [1.567, 5.751, 12.179], [3.151, 6.185, 12.188], [0.676, 6.639, 9.462], [9.158, 1.196, 9.92], [7.075, 5.174, 11.759], [3.579, 9.641, 13.642], [7.872, 6.982, 7.507], [10.147, 10.115, 5.405], [5.003, 0.852, 5.17], [6.226, 9.219, 11.917], [9.585, 6.689, 9.484], [0.218, 3.897, 7.426], [6.325, 2.276, 10.77], [8.484, 7.481, 15.618], [9.927, 5.966, 5.99], [1.153, 6.205, 7.988], [5.632, 5.832, 12.274], [7.592, 0.254, 5.179], [3.665, 9.568, 11.995], [3.555, 4.084, 7.934], [7.626, 1.32, 10.422], [4.609, 7.672, 10.506], [6.945, 3.618, 11.411], [1.434, 1.612, 10.642], [6.264, 4.364, 6.175], [4.432, 6.234, 11.212], [8.843, 7.948, 11.756], [1.255, 5.639, 10.569], [4.898, 4.13, 8.847], [10.32, 1.564, 11.096], [6.743, 2.852, 5.725], [3.355, 4.049, 6.308], [1.269, 4.404, 12.982], [0.94, 9.397, 7.558], [4.732, 4.597, 5.619], [8.635, 9.6, 5.707], [7.58, 8.465, 9.585], [4.557, 9.394, 21.782], [3.884, 4.803, 15.731], [1.281, 5.639, 15.596], [3.129, 2.583, 17.594], [5.649, 4.16, 14.809], [7.326, 0.647, 23.542], [2.028, 9.392, 21.576], [0.786, 2.394, 23.164], [7.325, 7.65, 23.554], [6.746, 8.776, 17.163], [7.325, 4.143, 23.548], [4.882, 4.148, 23.591], [8.48, 2.401, 15.672], [4.882, 7.642, 23.593], [4.561, 2.396, 21.777], [8.584, 7.706, 20.039], [8.499, 0.673, 19.953], [8.315, 6.263, 18.066], [2.984, 4.153, 19.821], [9.107, 9.305, 18.106], [6.03, 2.394, 23.171], [9.804, 9.393, 21.785], [4.399, 4.262, 17.757], [5.645, 3.104, 16.514], [6.982, 2.278, 19.496], [4.884, 0.646, 23.593], [7.277, 5.903, 21.593], [6.029, 9.394, 23.174], [1.064, 7.964, 18.725], [3.253, 7.646, 20.005], [8.5, 9.574, 16.044], [0.78, 5.894, 23.167], [9.819, 0.851, 18.386], [2.531, 9.378, 19.209], [3.39, 0.678, 19.922], [3.442, 7.644, 22.062], [6.025, 5.895, 23.174], [8.298, 4.156, 19.903], [8.29, 2.345, 17.931], [8.69, 7.646, 22.076], [5.799, 5.854, 17.73], [7.275, 9.396, 21.589], [2.064, 6.103, 19.463], [4.559, 5.896, 21.774], [10.138, 4.148, 23.595], [6.064, 7.728, 19.672], [2.079, 7.647, 23.54], [0.179, 5.653, 18.904], [9.806, 5.898, 21.781], [6.825, 5.927, 19.502], [7.212, 9.249, 19.308], [10.22, 2.944, 14.871], [3.445, 4.145, 22.059], [1.119, 0.383, 18.972], [7.279, 3.144, 14.309], [2.032, 2.397, 21.576], [5.773, 3.884, 19.343], [2.079, 4.141, 23.533], [2.203, 2.242, 19.324], [3.447, 0.644, 22.059], [8.693, 4.146, 22.074], [10.139, 0.646, 23.594], [9.808, 2.398, 21.781], [0.784, 9.392, 23.166], [9.746, 0.683, 16.408], [8.696, 0.646, 22.071], [2.079, 0.642, 23.53], [3.098, 5.877, 17.852], [9.417, 4.257, 18.247], [2.029, 5.901, 21.58], [10.136, 7.642, 23.598], [7.281, 2.4, 21.587], [3.033, 7.104, 15.869], [3.428, 9.28, 17.465], [4.719, 8.942, 14.562], [4.178, 3.28, 13.51], [8.716, 4.327, 16.41], [2.017, 3.486, 15.028], [7.061, 7.922, 13.511], [3.708, 0.805, 13.887], [6.151, 0.543, 18.856], [1.727, 0.132, 9.991], [7.218, 0.564, 15.719], [9.792, 7.456, 18.681], [5.107, 0.236, 16.64], [8.067, 5.592, 12.909], [0.184, 9.12, 12.677], [0.309, 2.775, 18.606], [7.026, 6.819, 16.64], [9.758, 5.389, 14.483], [6.226, 6.094, 15.079], [9.029, 9.474, 14.1]]}, "run_times": ["melt and quench of 2 cells with the learned potential PET-MAD, 64 runs (164 atoms): 2,234 to 7,259 s each on 4 vCPUs (AMD EPYC, Intel Xeon).", "r²SCAN relaxation, 128 runs (164 atoms): 120 to 1,363 s each on 16 vCPUs (AMD EPYC, Intel Xeon).", "HSE06 single point, 4 runs (164 atoms): 431 to 812 s each on 16 vCPUs (AMD EPYC, Intel Xeon)."]}